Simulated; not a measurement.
{"formula": "Sr4SiAs4", "space_group": "P-43n", "property": "band gap under pressure", "method": {"name": "r²SCAN+rVV10, from cells of slightly less and more volume with the shape and atoms relaxed, at 0 K", "program": "dft", "known_error": "In our tests of r²SCAN on nine mostly stiff crystals without moments, the gap's dE/d ln V was on average 1.0 eV from the measured one and its dE/dP 7 meV per GPa, though a soft crystal's error per GPa can be many times that."}, "notes": ["The remaining notes are on the crystal's structure and ground state.", "The gap in r²SCAN+rVV10 is typically 20 to 30% too narrow, by our tests."], "values": {"gap_slope_with_pressure_meV_per_GPa": -22.4, "gap_slope_with_log_volume_eV": 1.09, "least_direct_gap_slope_with_log_volume_eV": 1.09, "hydrostatic_bulk_modulus_GPa": 48.9}, "structure": {"cell": {"a": 12.713}, "sites": [["Sr", "8e", 0.1447, 0.1447, 0.1447], ["Sr", "24i", 0.0963, 0.3556, 0.8678], ["Si", "2a", 0, 0, 0], ["Si", "6c", 0.25, 0.5, 0], ["As", "8e", 0.3922, 0.3922, 0.3922], ["As", "24i", 0.1059, 0.3517, 0.6166]], "relaxed_in": "r²SCAN+rVV10", "starting_structure": "a calculated one from the Materials Project"}, "ground_state": {"method": "r²SCAN+rVV10", "program": "dft", "energy_above_hull_meV_per_atom": 0, "band_gap_eV": 1.41, "magnetic_order": "none"}, "notes_on_the_results": {"notes": ["With 2% less and more volume (steps of 0.02 in ln V), and the shape and atoms relaxed, the pressure changes by +1.02 and −0.93 GPa, which is a bulk modulus of 48.9 GPa.", "The r²SCAN+rVV10 gap changes by −23 meV when squeezed and by +21 meV when stretched, so dE/d ln V is 1.09 eV and dE/dP is −22.4 meV per GPa.", "The gap stays direct, so the least direct gap has nearly the same slope."]}, "run_times": {"this_property": ["r²SCAN+rVV10 relaxation in a fixed cell, 3 runs (72 atoms, 3×3×3 k-mesh): from 43 s (1 step) to 75 s (4 steps) on 16 vCPUs (AMD EPYC), summing to 2.9 min.", "r²SCAN+rVV10 single point with band energies, 5 runs (72 atoms, bands at 20 k-points): from 97 s to 2.1 min (both of those: 2×2×2 k-mesh) on 16 vCPUs (AMD EPYC), summing to 9.3 min.", "Together these used 3.3 vCPU-hours."]}}